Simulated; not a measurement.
{"formula": "Cu3MgScSe4", "space_group": "P-43m", "property": "infrared spectrum", "method": {"name": "r²SCAN, from the harmonic vibrations at Γ and the Born charges", "program": "dft", "known_error": "In our tests of r²SCAN on 200 measured infrared and Raman lines of 41 crystals, half of the frequencies were within 1.6% and nine in ten within 7%, soft ones worst, but no intensity was compared with a measurement."}, "notes": ["By symmetry, the optical modes are A1 + E, seen in Raman spectra alone; 5T2, seen in both Raman and infrared spectra; and 2T1, seen in neither.", "Only a few kinds of bond are examined in naming a mode's motion, so it may also stretch others.", "The lines are at their harmonic, transverse frequencies. Stability away from Γ wasn't calculated. Intensities are areas, averaged over directions and for a mole of the formula as it's written. A relative one has the largest as 100, and is null where symmetry forbids the line. Only the main shares of the kinetic energy are given.", "The remaining notes are on the crystal's structure and ground state.", "r²SCAN puts Cu's and Ag's filled d levels too high, so such a compound's gap is typically 0.6 to 1.1 eV too narrow, and can close."], "values": {"infrared_active_lines": 5, "strongest_line_cm-1": 331, "its_intensity_km_per_mol": 979, "total_intensity_km_per_mol": 1653, "highest_polar_longitudinal_frequency_cm-1": 353, "lines": [{"frequency_cm-1": 62, "symmetry": "T1", "relative_intensity": null, "raman_active": false, "kinetic_energy": "Cu 71%, Se 29%"}, {"frequency_cm-1": 102, "symmetry": "T2", "relative_intensity": 5, "raman_active": true, "kinetic_energy": "Se 51%, Cu 20%, Sc 18%"}, {"frequency_cm-1": 112, "symmetry": "T2", "relative_intensity": 4, "raman_active": true, "kinetic_energy": "Cu 81%, Se 15%"}, {"frequency_cm-1": 137, "symmetry": "T1", "relative_intensity": null, "raman_active": false, "kinetic_energy": "Se 71%, Cu 29%", "motion": "stretches Cu–Se"}, {"frequency_cm-1": 141, "symmetry": "T2", "relative_intensity": 17, "raman_active": true, "kinetic_energy": "Cu 62%, Se 37%", "motion": "stretches Cu–Se"}, {"frequency_cm-1": 144, "symmetry": "E", "relative_intensity": null, "raman_active": true, "kinetic_energy": "Se 100%"}, {"frequency_cm-1": 246, "symmetry": "A1", "relative_intensity": null, "raman_active": true, "kinetic_energy": "Se 100%"}, {"frequency_cm-1": 269, "symmetry": "T2", "relative_intensity": 43, "raman_active": true, "kinetic_energy": "Mg 76%, Sc 16%"}, {"frequency_cm-1": 331, "symmetry": "T2", "relative_intensity": 100, "raman_active": true, "kinetic_energy": "Sc 57%, Se 36%", "motion": "stretches Sc–Se"}]}, "structure": {"cell": {"a": 5.816}, "sites": [["Cu", "3c", 0, 0.5, 0.5], ["Mg", "1a", 0, 0, 0], ["Sc", "1b", 0.5, 0.5, 0.5], ["Se", "4e", 0.252, 0.252, 0.252]], "relaxed_in": "r²SCAN", "starting_structure": "a calculated one from the Alexandria database"}, "ground_state": {"method": "r²SCAN", "program": "dft", "energy_above_hull_meV_per_atom": 96, "magnetic_order": "none"}, "notes_on_the_results": {"notes": ["The Born charges, as means over directions and each element's atoms, are 0.68 for Cu, 2.51 for Mg, 2.22 for Sc and −1.69 for Se. A line's dipole needn't follow from the mean Born charges, since their principal values run from −2.79 to −1.14 for Se. A flat surface's strongest phonon polariton, at which the permittivity is −1, lies at 350 cm⁻¹."]}, "run_times": {"this_property": ["r²SCAN DFPT Γ-point phonons, permittivity and Born charges with their ground state (9 atoms, 5×5×5 k-mesh, further k-points of its own for the field's response): 53 s on 16 vCPUs (Intel Xeon)."]}}